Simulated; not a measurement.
{"fragment": "CCHCHC", "formula": "C4H2", "face": "TiN(100)", "about": "Part of a network of reactions for the thermal atomic layer deposition of TiN on itself. The slab was cut from the crystal at rev-vdW-DF2's lattice (a = 4.230 Å), and is 6.4 Å thick, with its lowest 50% of atoms held and N and Ti outermost. In rev-vdW-DF2 it had the lowest surface energy of 6 endings with the film's own formula, of 6 low-index faces that aren't polar, each in its smallest cell. In rev-vdW-DF2's tests of this slab with Cl, CO and an adatom, a finer k-mesh than the energies' moved an energy of adsorption by up to 0.03 eV (1.4%), a wider cell (where the site was the same) by 0.010 eV (0.5%), and more held layers by 0.12 eV (6.2%), where the percentages are of those energies' mean size. Its low work function can bring the program's warning of density in the vacuum, but 7.5 Å more vacuum moved the energies of NH₃, NH₂ and Br by under 0.001 eV (0.1% of their binding). Vibrations are taken on a rigid slab, so by the reduced mass the stretch of a bond to one of its N, other than H's, can be a quarter or more too low.", "method": "Plane-wave PAW DFT. rev-vdW-DF2 made the structures and vibrations, from starts that learned potentials proposed, and r²SCAN+rVV10, optB88-vdW and RPBE are single points on those structures. optB88-vdW is close kin to rev-vdW-DF2, so their agreement shows little, and RPBE has no dispersion, so it binds large fragments too weakly. A star marks what is adsorbed. Each fragment is alone in its cell on a clean face, where a film that grows is crowded and rough. Energies are electronic, with no zero-point energy unless they say so. The slab is Ti48N48, with its lowest 48 atoms held, in a cell of 1.07 nm² by 22.5 Å, with a dipole correction. Its k-mesh is 2×2 shifted for structures and 3×3 for energies, which are extrapolated from a Gaussian smearing of 0.2 eV. Each energy had a search for lower electronic states. rev-vdW-DF2's also tested for a magnet, and the other methods have spin only where it found one. Free molecules and solids were relaxed in rev-vdW-DF2 too, in cells and meshes of their own, and each method has one cutoff for them and the slab. Atoms count as bonded within 1.22 times the sum of their covalent radii plus 0.1 Å, and hollows of different stacking aren't told apart. Wavenumbers are with the slab held still, so by the reduced mass the stretch of a bond to one of its atoms is too low, by up to about half where that atom is much the lighter.", "search": "The learned potential PET-MAD relaxed 112 starts, which were made by docking it at random sites. It then tried 64 changes to the lowest. Another learned potential relaxed 144 more starts. DFT relaxed 2 of the proposed structures.", "known_errors": ["Against 9 binding energies of H, O and small molecules on Ru, Rh and Ir, derived from measurements, the mean absolute error was 0.33 eV (29% of the mean size) in rev-vdW-DF2, 0.49 (43%) in r²SCAN+rVV10, 0.33 (29%) in optB88-vdW and 0.29 (25%) in RPBE. In rev-vdW-DF2, all of them were too strong. RPBE's error is mostly that of NH₃ and two alkanes, which it binds too weakly or not at all. In rev-vdW-DF2, 7 differences between them of over 0.2 eV (0.61 on average) were 25% off, and 100% had the right sign. So rev-vdW-DF2 missed our pass mark (0.2 eV and 25%, with differences under 50% off and 85% right in sign). Trends between faces are barely tested. No measured case had a halogen, a precursor or a large ligand, or was on Mo or a compound.", "A random 75 early fragments were searched again, about three times as hard and from another seed. In rev-vdW-DF2 that found a state over 0.1 eV lower (3% of a mean formation energy) in 6 of them, by at most 0.8 eV. The larger ones among them had had about 50 to 65 starts on PET-MAD, where later ones have 112."], "first_starts_that_became_something_else_on_PET-MAD": {"CHCHC* + C*": 6, "CHCCHC*": 4, "[C]1[C]2[CH][CH]12*": 2, "cyclo[CCCHCH]*": 2, "others": 3}, "formation_energy_eV": {"reaction": "4 CH4(g) → CCHCHC* + 7 H2(g)", "rev-vdW-DF2": 6.94, "r²SCAN+rVV10": 7.56, "optB88-vdW": 6.93, "RPBE": 8.37, "range": "1.44 eV, 19% of their mean size (0.63 eV without RPBE)", "signs": "agree"}, "in_rev-vdW-DF2": {"bonded": "C to 1 N and 2 Ti (×2); C to 1 Ti (×2)", "bonds_to_the_slab_Å": {"C1–N(s)": [1.4], "C1–Ti(s)": [2.15, 2.33], "C2–Ti(s)": [2.65], "C4–Ti(s)": [2.66], "C6–N(s)": [1.4], "C6–Ti(s)": [2.15, 2.33]}, "own_bonds_Å": {"C1–C2": 1.39, "C2–H3": 1.1, "C2–C4": 1.49, "C4–H5": 1.1, "C4–C6": 1.39}, "bader_charge_e": -0.39, "bader_charges_e": {"C1": -0.09, "C2": -0.13, "H3": 0.02, "C4": -0.13, "H5": 0.02, "C6": -0.09}, "work_function_eV": {"clean": 3.17, "with_it": 3.47}, "d_band_centre_of_the_bonded_atoms_when_clean_eV": 0.79, "largest_move_of_a_slab_atom_Å": 0.2, "wavenumbers_cm-1": "134 229 272 434 492 573 639 697 744 807 849 937 1222 1241 1378 1436 3018 3029", "poses_and_their_eV_above_it_on_the_structures_mesh": [["C to 1 N and 2 Ti (×2); C to 1 Ti (×2)", 0.0], ["C to 1 N and 2 Ti (×2); C to 1 Ti (×2)", 0.31]], "structure_Å": "C1 0.00 0.00 1.22; C2 0.47 0.90 2.17; H3 0.81 0.46 3.12; C4 0.30 2.37 2.18; H5 -0.04 2.81 3.13; C6 0.76 3.27 1.22; Ti(s) 1.78 0.68 -0.12; Ti(s) -0.03 -1.74 -0.04; N(s) -0.49 0.48 0.00; Ti(s) -1.02 2.59 -0.12; Ti(s) 0.78 5.02 -0.04; N(s) 1.24 2.80 0.00"}, "run_times": ["a search for a fragment's poses with the learned potential PET-MAD (102 atoms): 687 s on 16 vCPUs (Intel Xeon).", "relaxations with a learned potential, and not DFT (102 atoms): 27 s on one shared H100.", "rev-vdW-DF2 relaxation of a slab, 3 runs (96 to 102 atoms): 72 to 119 s each on 16 vCPUs (Intel Xeon).", "rev-vdW-DF2 single point on a slab, with a search for lower electronic states, 3 runs (96 to 102 atoms): 50 to 317 s each on 16 vCPUs (AMD EPYC, Intel Xeon).", "r²SCAN+rVV10 single point on a slab, with a search for lower electronic states, 2 runs (96 to 102 atoms): 131 to 447 s each on 16 vCPUs (AMD EPYC, Intel Xeon).", "optB88-vdW single point on a slab, with a search for lower electronic states, 2 runs (96 to 102 atoms): 105 to 108 s each on 16 vCPUs (Intel Xeon).", "RPBE single point on a slab, with a search for lower electronic states, 2 runs (96 to 102 atoms): 47 to 149 s each on 16 vCPUs (Intel Xeon).", "rev-vdW-DF2 force constants of an adsorbate by finite differences in the DFT code (102 atoms): 1,158 s on 16 vCPUs (Intel Xeon)."]}